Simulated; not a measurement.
{"material": "β-Al₀.₂₅In₀.₂₅Ga₁.₅O₃/β-Al₀.₅In₀.₂₅Ga₁.₂₅O₃ on β-Al₀.₂₅In₀.₂₅Ga₁.₅O₃(−201)", "family": "junctions of β-Ga₂O₃'s alloys", "design": {"substrate": "beta-Al0.25In0.25Ga1.5O3", "face": "-201", "first": "beta-Al0.25In0.25Ga1.5O3", "second": "beta-Al0.5In0.25Ga1.25O3"}, "junction": "β-Al₀.₂₅In₀.₂₅Ga₁.₅O₃/β-Al₀.₅In₀.₂₅Ga₁.₂₅O₃ on β-Al₀.₂₅In₀.₂₅Ga₁.₅O₃(−201)", "structure": "β-gallia", "substrate": "β-Al₀.₂₅In₀.₂₅Ga₁.₅O₃", "face": "(−201)", "method": {"program": "dft", "version": "0.2.0 for most permittivities and relaxations of superlattices", "settings": "PAW at 520 eV. Each layer is relaxed in r²SCAN as a strained bulk crystal. Its band edges are those of a dielectric-dependent hybrid, which is PBE0 with its share of exact exchange set once to the inverse of the layer's electronic permittivity in r²SCAN. r²SCAN adds the shifts from a finer k-mesh and from spin–orbit coupling. The potentials at the atoms of an r²SCAN superlattice line up the two layers, whose middles are held while the interfaces relax, and the barriers are the mean of its two interfaces'."}, "check_against_measurements": {"summary": "The barrier for electrons was compared with 10 measured junctions of β-(Al,Ga)₂O₃ on β-Ga₂O₃ (Bhuiyan et al., 2020, 2021 and 2023; Wakabayashi et al., 2018), each a valence offset from photoemission plus measured gaps, with up to 52% Al, which was rounded to eighths. Its mean error was 0.07 eV in a value and 0.12 eV in a change between two junctions, but nine of the ten come from one laboratory and are uncertain by 0.15 to 0.2 eV, and four are on (100), which isn't offered here since its calculated value depends by up to 0.2 eV on where the alloy's cell is cut. The barrier for holes, on which the type of alignment rests, failed its check, and the face's effect, alloys with In or more Al, other substrates and the gaps are unchecked.", "properties": {"barrier for electrons": {"bar": "met", "least_change_taken_as_resolved": "0.2 eV"}}, "failed": {"barrier for holes": "an error in a change of 0.133 eV, against a bar of 0.06 and 0.125 for predicting no change"}}, "warnings": "An alloy is one small ordered cell, the interfaces are undoped, and the atoms don't vibrate. Whether a layer could be grown, or would relax its strain, separate or take another structure, is untested.", "definitions": "The barrier for electrons is the second layer's conduction edge less the first's, and that for holes is the first's valence edge less the second's. Of the four methods, the last is the result, and the only one that the check against measurements speaks of. The substrate only sets the lattice in the plane. Strain is positive under tension, against a lattice that in an alloy is interpolated linearly between calculated ones.", "barriers_from_the_first_layer_into_the_second_eV": {"r²SCAN": {"electrons": 0.163, "holes": -0.101}, "HSE06": {"electrons": 0.146, "holes": -0.101}, "dielectric-dependent hybrid": {"electrons": 0.172, "holes": -0.054}, "that hybrid with spin–orbit coupling": {"electrons": 0.172, "holes": -0.054}}, "calculated_alignment": "between straddling and staggered, as one barrier is under 0.1 eV", "layers": [{"material": "β-Al₀.₂₅In₀.₂₅Ga₁.₅O₃", "is_an_ordered_model_of_an_alloy": true, "strains_along_the_cell_vectors_in_the_plane_percent": [0.0, 0.0], "principal_strains_in_the_plane_percent": [0.0, 0.0], "strain_along_the_growth_percent": 0.0, "mean_bonds_A": {"In–O": 2.139, "Al–O": 1.954, "Ga–O": 2.01, "Ga–O in tetrahedra": 1.847}, "electronic_permittivity_r2scan": 3.71, "share_of_exact_exchange": 0.27, "orbitals_of_the_edges_r2scan": {"valence": {"O 2p": 0.985, "Ga 3d": 0.011}, "conduction": {"O 2s": 0.303, "O 2p": 0.036, "In 5s": 0.122, "Al 3s": 0.038, "Ga 4s": 0.486, "Ga 4p": 0.013}}, "gap_eV": {"r²SCAN": 2.905, "HSE06": 4.022, "dielectric-dependent hybrid": 4.948, "that hybrid with spin–orbit coupling": 4.949}, "structure_before_relaxing_A": {"symbols": ["O", "O", "O", "O", "O", "O", "O", "O", "O", "O", "O", "O", "In", "Al", "Ga", "Ga", "Ga", "Ga", "Ga", "Ga"], "cell": [[14.927203, 0.0, 0.0], [0.0, 3.07, 0.0], [3.448167, 0.0, 4.71088]], "positions": [[3.330658, 0.0, 1.022261], [10.79426, 1.535, 1.022261], [13.222811, 0.0, 1.036394], [5.75921, 1.535, 1.036394], [8.317657, 0.0, 1.248383], [15.781258, 1.535, 1.248383], [10.057713, 0.0, 3.462497], [2.594112, 1.535, 3.462497], [5.152559, 0.0, 3.674486], [12.61616, 1.535, 3.674486], [15.044712, 0.0, 3.688619], [7.58111, 1.535, 3.688619], [5.095938, 0.0, 0.028265], [12.559539, 1.535, 0.028265], [13.279432, 0.0, 4.682614], [5.815831, 1.535, 4.682614], [14.911299, 0.0, 1.813689], [7.447697, 1.535, 1.813689], [3.464071, 0.0, 2.897191], [10.927672, 1.535, 2.897191]]}, "structure_after_relaxing_A": {"symbols": ["O", "O", "O", "O", "O", "O", "O", "O", "O", "O", "O", "O", "In", "Al", "Ga", "Ga", "Ga", "Ga", "Ga", "Ga"], "cell": [[14.927203, 0.0, 0.0], [0.0, 3.07, 0.0], [3.472715, 0.0, 4.71103]], "positions": [[3.176659, -0.0, 1.067377], [10.917996, 1.535, 0.97317], [13.200905, -0.0, 0.967886], [5.86735, 1.535, 1.168017], [8.437297, 0.0, 1.248886], [15.684191, 1.535, 1.267164], [10.265239, 0.0, 3.389681], [2.512926, 1.535, 3.514893], [5.012165, -0.0, 3.726962], [12.737675, 1.535, 3.675811], [15.110143, 0.0, 3.694786], [7.47471, 1.535, 3.644826], [5.102785, -0.0, 0.001193], [12.561932, 1.535, -0.004019], [13.391003, 0.0, 4.691], [5.689195, 1.535, 4.706026], [14.83737, -0.0, 1.828343], [7.560993, 1.535, 1.789175], [3.347508, -0.0, 2.93122], [11.111134, 1.535, 2.827907]]}}, {"material": "β-Al₀.₅In₀.₂₅Ga₁.₂₅O₃", "is_an_ordered_model_of_an_alloy": true, "strains_along_the_cell_vectors_in_the_plane_percent": [0.47, 0.52], "principal_strains_in_the_plane_percent": [0.47, 0.52], "strain_along_the_growth_percent": -0.42, "mean_bonds_A": {"In–O": 2.139, "Al–O": 1.963, "Ga–O": 2.004, "Ga–O in tetrahedra": 1.849}, "electronic_permittivity_r2scan": 3.61, "share_of_exact_exchange": 0.277, "orbitals_of_the_edges_r2scan": {"valence": {"O 2p": 0.983, "Ga 3d": 0.009}, "conduction": {"O 2s": 0.293, "O 2p": 0.063, "In 5s": 0.137, "Al 3s": 0.078, "Ga 4s": 0.417, "Ga 4p": 0.007}}, "gap_eV": {"r²SCAN": 2.967, "HSE06": 4.067, "dielectric-dependent hybrid": 5.066, "that hybrid with spin–orbit coupling": 5.067}, "structure_before_relaxing_A": {"symbols": ["O", "O", "O", "O", "O", "O", "O", "O", "O", "O", "O", "O", "In", "Al", "Ga", "Al", "Ga", "Ga", "Ga", "Ga"], "cell": [[14.927203, 0.0, 0.0], [0.0, 3.07, 0.0], [3.423716, 0.0, 4.677672]], "positions": [[3.325352, 0.0, 1.015055], [10.788954, 1.535, 1.015055], [13.217432, 0.0, 1.029088], [5.75383, 1.535, 1.029088], [8.311177, 0.0, 1.239583], [15.774779, 1.535, 1.239583], [10.039741, 0.0, 3.438089], [2.57614, 1.535, 3.438089], [5.133487, 0.0, 3.648584], [12.597088, 1.535, 3.648584], [15.025566, 0.0, 3.662617], [7.561965, 1.535, 3.662617], [5.095791, 0.0, 0.028066], [12.559393, 1.535, 0.028066], [13.255127, 0.0, 4.649606], [5.791526, 1.535, 4.649606], [14.901885, 0.0, 1.800904], [7.438284, 1.535, 1.800904], [3.449033, 0.0, 2.876768], [10.912635, 1.535, 2.876768]]}, "structure_after_relaxing_A": {"symbols": ["O", "O", "O", "O", "O", "O", "O", "O", "O", "O", "O", "O", "In", "Al", "Ga", "Al", "Ga", "Ga", "Ga", "Ga"], "cell": [[14.927203, 0.0, 0.0], [0.0, 3.07, 0.0], [3.488081, 0.0, 4.671986]], "positions": [[3.143526, 0.0, 1.041887], [10.932768, 1.535, 0.967669], [13.230261, -0.0, 0.959912], [5.835608, 1.535, 1.155412], [8.42701, 0.0, 1.259795], [15.741033, 1.535, 1.21338], [10.263833, -0.0, 3.374073], [2.547945, 1.535, 3.476232], [5.042505, 0.0, 3.747582], [12.742701, 1.535, 3.662284], [15.13485, -0.0, 3.651059], [7.404711, 1.535, 3.631961], [5.06434, -0.0, -0.010459], [12.583535, 1.535, -0.010575], [13.415024, 0.0, 4.656109], [5.70571, 1.535, 4.666958], [14.89165, -0.0, 1.779486], [7.531311, 1.535, 1.773332], [3.39703, 0.0, 2.904305], [11.117487, 1.535, 2.819461]]}}], "superlattice": {"thicknesses_A": {"β-Al₀.₂₅In₀.₂₅Ga₁.₅O₃": 14.1, "β-Al₀.₅In₀.₂₅Ga₁.₂₅O₃": 14.0}, "atoms_held": [1, 4, 7, 10, 13, 16, 19, 22, 25, 28, 31, 34, 37, 40, 43, 46, 49, 52, 55, 58, 61, 64, 67, 70, 73, 76, 79, 82, 85, 88, 91, 94, 97, 100, 103, 106, 109, 112, 115, 118], "structure_before_relaxing_A": {"symbols": ["O", "O", "O", "O", "O", "O", "O", "O", "O", "O", "O", "O", "O", "O", "O", "O", "O", "O", "O", "O", "O", "O", "O", "O", "O", "O", "O", "O", "O", "O", "O", "O", "O", "O", "O", "O", "In", "In", "In", "Al", "Al", "Al", "Ga", "Ga", "Ga", "Ga", "Ga", "Ga", "Ga", "Ga", "Ga", "Ga", "Ga", "Ga", "Ga", "Ga", "Ga", "Ga", "Ga", "Ga", "O", "O", "O", "O", "O", "O", "O", "O", "O", "O", "O", "O", "O", "O", "O", "O", "O", "O", "O", "O", "O", "O", "O", "O", "O", "O", "O", "O", "O", "O", "O", "O", "O", "O", "O", "O", "In", "In", "In", "Al", "Al", "Al", "Ga", "Ga", "Ga", "Al", "Al", "Al", "Ga", "Ga", "Ga", "Ga", "Ga", "Ga", "Ga", "Ga", "Ga", "Ga", "Ga", "Ga"], "cell": [[14.927203, 0.0, 0.0], [0.0, 3.07, 0.0], [5.955185, 0.0, 28.149048]], "positions": [[3.176659, 0.0, 1.067377], [6.649374, 0.0, 5.778407], [10.122089, 0.0, 10.489437], [10.917996, 1.535, 0.97317], [14.390711, 1.535, 5.6842], [2.936223, 1.535, 10.39523], [13.200905, 0.0, 0.967886], [1.746417, 0.0, 5.678916], [5.219132, 0.0, 10.389946], [5.86735, 1.535, 1.168017], [9.340065, 1.535, 5.879047], [12.81278, 1.535, 10.590077], [8.437297, 0.0, 1.248886], [11.910012, 0.0, 5.959916], [15.382727, 0.0, 10.670946], [0.756988, 1.535, 1.267164], [4.229703, 1.535, 5.978194], [7.702418, 1.535, 10.689224], [10.265239, 0.0, 3.389681], [13.737954, 0.0, 8.100711], [17.210669, 0.0, 12.811741], [2.512926, 1.535, 3.514893], [5.985641, 1.535, 8.225923], [9.458356, 1.535, 12.936953], [5.012165, 0.0, 3.726962], [8.48488, 0.0, 8.437992], [11.957595, 0.0, 13.149022], [12.737675, 1.535, 3.675811], [16.21039, 1.535, 8.386841], [4.755902, 1.535, 13.097871], [15.110143, 0.0, 3.694786], [3.655655, 0.0, 8.405816], [7.12837, 0.0, 13.116846], [7.47471, 1.535, 3.644826], [10.947425, 1.535, 8.355856], [14.42014, 1.535, 13.066886], [5.102785, 0.0, 0.001193], [8.5755, 0.0, 4.712223], [12.048215, 0.0, 9.423253], [18.517117, 1.535, 28.145029], [1.107444, 1.535, 4.707011], [4.580159, 1.535, 9.418041], [13.391003, 0.0, 4.691], [16.863718, 0.0, 9.40203], [5.40923, 0.0, 14.11306], [5.689195, 1.535, 4.706026], [9.16191, 1.535, 9.417056], [12.634625, 1.535, 14.128086], [14.83737, 0.0, 1.828343], [3.382882, 0.0, 6.539373], [6.855597, 0.0, 11.250403], [7.560993, 1.535, 1.789175], [11.033708, 1.535, 6.500205], [14.506423, 1.535, 11.211235], [3.347508, 0.0, 2.93122], [6.820223, 0.0, 7.64225], [10.292938, 0.0, 12.35328], [11.111134, 1.535, 2.827907], [14.583849, 1.535, 7.538937], [3.129361, 1.535, 12.249967], [13.561671, 0.0, 15.174977], [17.049752, 0.0, 19.846963], [5.61063, 0.0, 24.518949], [6.42371, 1.535, 15.100759], [9.911791, 1.535, 19.772745], [13.399872, 1.535, 24.444731], [8.721203, 0.0, 15.093002], [12.209284, 0.0, 19.764988], [15.697365, 0.0, 24.436974], [16.253753, 1.535, 15.288502], [4.814631, 1.535, 19.960488], [8.302712, 1.535, 24.632474], [3.917952, 0.0, 15.392885], [7.406033, 0.0, 20.064871], [10.894114, 0.0, 24.736857], [11.231975, 1.535, 15.34647], [14.720056, 1.535, 20.018456], [18.208137, 1.535, 24.690442], [5.754775, 0.0, 17.507163], [9.242856, 0.0, 22.179149], [12.730937, 0.0, 26.851135], [12.96609, 1.535, 17.609322], [16.454171, 1.535, 22.281308], [19.942252, 1.535, 26.953294], [15.46065, 0.0, 17.880672], [18.948731, 0.0, 22.552658], [7.509609, 0.0, 27.224644], [8.233643, 1.535, 17.795374], [11.721724, 1.535, 22.46736], [15.209805, 1.535, 27.139346], [10.625792, 0.0, 17.784149], [14.113873, 0.0, 22.456135], [17.601954, 0.0, 27.128121], [17.822856, 1.535, 17.765051], [6.383734, 1.535, 22.437037], [9.871815, 1.535, 27.109023], [15.482485, 0.0, 14.122631], [4.043363, 0.0, 18.794617], [7.531444, 0.0, 23.466603], [8.074477, 1.535, 14.122515], [11.562558, 1.535, 18.794501], [15.050639, 1.535, 23.466487], [8.905966, 0.0, 18.789199], [12.394047, 0.0, 23.461185], [15.882128, 0.0, 28.133171], [16.123855, 1.535, 18.800048], [19.611936, 1.535, 23.472034], [8.172814, 1.535, 28.14402], [10.382592, 0.0, 15.912576], [13.870673, 0.0, 20.584562], [17.358754, 0.0, 25.256548], [17.949456, 1.535, 15.906422], [6.510334, 1.535, 20.578408], [9.998415, 1.535, 25.250394], [13.815175, 0.0, 17.037395], [17.303256, 0.0, 21.709381], [5.864134, 0.0, 26.381367], [6.608429, 1.535, 16.952551], [10.09651, 1.535, 21.624537], [13.584591, 1.535, 26.296523]]}, "structure_after_relaxing_A": {"symbols": ["O", "O", "O", "O", "O", "O", "O", "O", "O", "O", "O", "O", "O", "O", "O", "O", "O", "O", "O", "O", "O", "O", "O", "O", "O", "O", "O", "O", "O", "O", "O", "O", "O", "O", "O", "O", "In", "In", "In", "Al", "Al", "Al", "Ga", "Ga", "Ga", "Ga", "Ga", "Ga", "Ga", "Ga", "Ga", "Ga", "Ga", "Ga", "Ga", "Ga", "Ga", "Ga", "Ga", "Ga", "O", "O", "O", "O", "O", "O", "O", "O", "O", "O", "O", "O", "O", "O", "O", "O", "O", "O", "O", "O", "O", "O", "O", "O", "O", "O", "O", "O", "O", "O", "O", "O", "O", "O", "O", "O", "In", "In", "In", "Al", "Al", "Al", "Ga", "Ga", "Ga", "Al", "Al", "Al", "Ga", "Ga", "Ga", "Ga", "Ga", "Ga", "Ga", "Ga", "Ga", "Ga", "Ga", "Ga"], "cell": [[14.927203, 0.0, 0.0], [0.0, 3.07, 0.0], [5.955185, 0.0, 28.149048]], "positions": [[3.132094, -0.0, 1.059229], [6.649374, 0.0, 5.778407], [10.120613, 0.0, 10.486606], [10.933665, 1.535, 0.974478], [14.390711, 1.535, 5.6842], [2.935862, 1.535, 10.392389], [13.229485, 0.0, 0.968358], [1.746417, 0.0, 5.678916], [5.215692, -0.0, 10.391459], [5.853135, 1.535, 1.171214], [9.340065, 1.535, 5.879047], [12.809579, 1.535, 10.582808], [8.435217, -0.0, 1.252794], [11.910012, 0.0, 5.959916], [15.384396, 0.0, 10.665991], [0.80825, 1.535, 1.239586], [4.229703, 1.535, 5.978194], [7.70076, 1.535, 10.686904], [10.264207, -0.0, 3.3889], [13.737954, 0.0, 8.100711], [17.21662, 0.0, 12.806689], [2.513309, 1.535, 3.517524], [5.985641, 1.535, 8.225923], [9.458449, 1.535, 12.929701], [5.00609, -0.0, 3.722041], [8.48488, 0.0, 8.437992], [11.964968, 0.0, 13.135208], [12.734983, 1.535, 3.680425], [16.21039, 1.535, 8.386841], [4.751368, 1.535, 13.103506], [15.114183, 0.0, 3.68329], [3.655655, 0.0, 8.405816], [7.124979, 0.0, 13.112545], [7.471075, 1.535, 3.644072], [10.947425, 1.535, 8.355856], [14.420063, 1.535, 13.04733], [5.067358, -0.0, 0.01715], [8.5755, 0.0, 4.712223], [12.045198, 0.0, 9.417514], [18.537716, 1.535, 28.148173], [1.107444, 1.535, 4.707011], [4.579356, 1.535, 9.414068], [13.391939, 0.0, 4.683935], [16.863718, 0.0, 9.40203], [5.406333, -0.0, 14.11319], [5.685826, 1.535, 4.700978], [9.16191, 1.535, 9.417056], [12.644144, 1.535, 14.115699], [14.879995, 0.0, 1.806899], [3.382882, 0.0, 6.539373], [6.85487, 0.0, 11.245816], [7.553619, 1.535, 1.786753], [11.033708, 1.535, 6.500205], [14.503678, 1.535, 11.194583], [3.339611, 0.0, 2.921713], [6.820223, 0.0, 7.64225], [10.29693, 0.0, 12.348887], [11.111518, 1.535, 2.830237], [14.583849, 1.535, 7.538937], [3.132807, 1.535, 12.243082], [13.606152, 0.0, 15.183301], [17.049752, 0.0, 19.846963], [5.612211, -0.0, 24.5217], [6.40678, 1.535, 15.099594], [9.911791, 1.535, 19.772745], [13.39966, 1.535, 24.447622], [8.691199, -0.0, 15.092445], [12.209284, 0.0, 19.764988], [15.700593, 0.0, 24.435371], [16.268239, 1.535, 15.284335], [4.814631, 1.535, 19.960488], [8.305622, 1.535, 24.640093], [3.920125, 0.0, 15.390154], [7.406033, 0.0, 20.064871], [10.891687, -0.0, 24.741316], [11.178852, 1.535, 15.373033], [14.720056, 1.535, 20.018456], [18.209592, 1.535, 24.692713], [5.755798, -0.0, 17.508469], [9.242856, 0.0, 22.179149], [12.723532, -0.0, 26.856076], [12.96552, 1.535, 17.606424], [16.454171, 1.535, 22.281308], [19.941061, 1.535, 26.960374], [15.466985, 0.0, 17.885311], [18.948731, 0.0, 22.552658], [7.501879, -0.0, 27.238955], [8.235658, 1.535, 17.791384], [11.721724, 1.535, 22.46736], [15.212186, 1.535, 27.13485], [10.621375, -0.0, 17.795397], [14.113873, 0.0, 22.456135], [17.603982, -0.0, 27.132512], [17.826134, 1.535, 17.76595], [6.383734, 1.535, 22.437037], [9.870682, 1.535, 27.128644], [15.516747, 0.0, 14.107091], [4.043363, 0.0, 18.794617], [7.534358, -0.0, 23.472904], [8.052523, 1.535, 14.118982], [11.562558, 1.535, 18.794501], [15.051406, 1.535, 23.470439], [8.904613, -0.0, 18.796719], [12.394047, 0.0, 23.461185], [15.883729, 0.0, 28.133346], [16.127658, 1.535, 18.805063], [19.611936, 1.535, 23.472034], [8.162794, 1.535, 28.157144], [10.338505, -0.0, 15.934035], [13.870673, 0.0, 20.584562], [17.359496, -0.0, 25.260816], [17.95649, 1.535, 15.908964], [6.510334, 1.535, 20.578408], [10.000931, 1.535, 25.267217], [13.823081, -0.0, 17.047614], [17.303256, 0.0, 21.709381], [5.859928, -0.0, 26.386379], [6.607702, 1.535, 16.950131], [10.09651, 1.535, 21.624537], [13.579671, 1.535, 26.303577]]}}, "run_times": ["r²SCAN relaxation of a strained layer in the DFT code, 2 runs (20 atoms): 37 to 62 s each on 16 vCPUs (AMD EPYC, Intel Xeon).", "r²SCAN bands and permittivity of a strained layer in the DFT code, 2 runs (20 atoms): 164 to 237 s each on 16 vCPUs (Intel Xeon).", "r²SCAN, HSE06, dielectric-dependent hybrid and spin–orbit levels of a strained layer in the DFT code, 2 runs (20 atoms): 74 to 179 s each on 16 vCPUs (Intel Xeon).", "r²SCAN relaxation of the superlattice (120 atoms): 68 s on 16 vCPUs (AMD EPYC)."]}